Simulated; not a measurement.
{"formula": "SrAmTiO4", "space_group": "I4mm", "property": "magnetic ground state among collinear orders", "method": {"name": "r²SCAN+U (U = 1.4 eV on Ti)", "program": "dft", "known_error": "On oxides and halides with a U in our tests, it told rightly whether a magnet has a net moment or is an antiferromagnet in 158 of 184, missed measured ordered moments by 0.3 μB on average, and gave an order to 10 of 11 that really have none."}, "notes": ["The moments are spins alone, and a site's is that within a sphere whose radius is about 0.4 of its atom's shortest bond.", "The values with spin–orbit coupling rest on a further run, with no atom moved and the spins started along c. All the others leave it out.", "Nearly all the compounds of Am from which the hull is built are copies of like elements' compounds, so a missing competing phase is likelier than usual.", "A partly filled 5f shell has several states in r²SCAN, and a calculation can end in one that is up to 0.1 eV per atom above the lowest, with another gap and another ranking of the magnetic orders. In our tests against measurement, r²SCAN bound trivalent americium too weakly, by about 0.8 eV for each Am atom, and tetravalent by 0.4. So it can make americium divalent where it really isn't.", "The moments on americium are the spins alone, without the orbital moment. In trivalent americium, the usual kind, the orbital moment cancels the spin, so americium may really have no moment.", "r²SCAN puts the filled 5f levels of americium too high and the empty ones too low, so the real gap may be much wider than r²SCAN's, as it was by 1.5 to 2 eV in our tests of three dioxides.", "With spin–orbit coupling a gap in r²SCAN+U is usually too narrow, so it needn't be nearer the real one than the gap without."], "caution": "Some of these results are doubtful; see the notes after them.", "structure": {"cell": {"a": 3.901, "c": 12.436}, "sites": [["Sr", "2a", 0, 0, 0], ["Am", "2a", 0, 0, 0.2885], ["Ti", "2a", 0, 0, 0.6462], ["O", "2a", 0, 0, 0.4852], ["O", "2a", 0, 0, 0.8069], ["O", "4b", 0, 0.5, 0.1489]], "relaxed_in": "r²SCAN+U (U = 1.4 eV on Ti)", "starting_structure": "a guess, made by putting other elements into another crystal's structure, with its cell estimated from like compounds, by learned potentials and a fit to DFT's volumes"}, "values": {"magnetic_order": "antiferromagnetic", "kind_of_order_is_decided_in_this_method": true, "net_moment_μB_per_formula_unit": 0.0, "site_moments_μB": {"Am": [5.99, -5.99]}, "with_spin_orbit": {"sizes_of_spin_moments_μB": {"Am": 5.77}}, "without_it_on_the_same_k_points": {"sizes_of_spin_moments_μB": {"Am": 5.99}}, "list_of_orders": [{"order": "the ground state's order (spins opposed in all of the Am–Am pairs at 3.90 Å, none at 5.52 Å and half at 6.81 Å)", "energy_meV_per_magnetic_atom": -0.4}, {"order": "parallel spins", "energy_meV_per_magnetic_atom": 0}, {"order": "spins opposed in none of the Am–Am pairs at 3.90 Å, none at 5.52 Å and all at 6.81 Å", "energy_meV_per_magnetic_atom": 8.9}, {"order": "spins opposed in half of the Am–Am pairs at 3.90 Å, all at 5.52 Å and half at 6.81 Å", "energy_meV_per_magnetic_atom": 15.6}]}, "ground_state": {"method": "r²SCAN+U", "program": "dft", "energy_above_hull_meV_per_atom": 9}, "notes_on_the_results": {"notes": ["By their coarse meshes of k-points, the list's energies can be several meV off.", "Spins are opposed in all of the Am–Am pairs at 3.90 Å and in none at 5.52 Å. The spins form alternating (110) layers, 2.8 Å apart. The pairs that O bridges at over 140° are Am–O–Am at 5.52 Å (170°), all parallel.", "This is the lowest state found from nine collinear starts. The list's distances and energies, per Am, are from rougher runs with fewer k-points, on the structure relaxed from parallel spins. With the two compared states relaxed and with the full k-points, this state lies 1.5 meV per Am below parallel spins."]}}